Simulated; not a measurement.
{"formula": "Sb2Te3", "space_group": "C2/m", "property": "electronic permittivity and Born charges", "method": {"name": "HSE06 perturbation theory, with the ions held, on the structure from r²SCAN+rVV10", "program": "dft", "known_error": "In our tests of HSE06 on 19 crystals without moments, the electronic permittivity was typically 2% from the measured one, and at worst 35% too low."}, "notes": ["The structure's stability wasn't tested in HSE06.", "The remaining notes are on the crystal's structure and ground state.", "The ground state's two gaps alone don't show whether spin–orbit coupling has inverted the bands.", "Without spin–orbit coupling, a narrow gap in r²SCAN+rVV10 of a compound of Sb, Te, Hg or Tl can be too wide as well as too narrow.", "With spin–orbit coupling a gap in r²SCAN+rVV10 is usually too narrow, unless the bands are inverted, so it needn't be nearer the real one than the gap without."], "caution": "Some of these results are doubtful; see the notes after them.", "values": {"electronic_permittivity": null, "refractive_index": null, "principal_refractive_indices": null, "birefringence": null, "reflectance_below_the_gap": null, "electronic_polarisability_Å3_per_formula_unit": null, "electronic_permittivity_tensor": null, "born_charges_e": null}, "structure": {"cell": {"a": 15.461, "b": 4.247, "c": 10.174, "beta": 95.43}, "sites": [["Sb", "4i", 0.0184, 0, 0.2856], ["Sb", "4i", 0.2352, 0, 0.6836], ["Te", "4i", 0.1697, 0, 0.1455], ["Te", "4i", 0.3638, 0, 0.5035], ["Te", "4i", 0.427, 0, 0.138]], "relaxed_in": "r²SCAN+rVV10", "starting_structure": "a calculated one from the Materials Project"}, "ground_state": {"method": "r²SCAN+rVV10", "program": "dft", "energy_above_hull_meV_per_atom": 35, "magnetic_order": "none"}, "notes_on_the_results": {"notes": ["The numbers that follow are only as calculated, and are too unsure to count as results. The response to a field didn't converge with the k-points of our usual mesh, and no finer one was run.", "Electronic permittivity ε∞, with the ions held: 24.77 along b, and from 12.76 to 20.62 in the plane of a and c, with a mean of 19.39. Well below the gap and above the vibrations, the mean gives a refractive index of 4.403, and the birefringence is 1.405.", "Born charges in e, as means over directions: Sb1 +3.62 (principal values +0.42, +4.71 and +5.74), Sb2 +5.93 (principal values +2.43, +5.79 and +9.58), Te1 −2.66 (principal values −4.73, −2.70 and −0.56), Te2 −4.08 (principal values −5.77, −5.09 and −1.38), Te3 −2.81 (principal values −4.81, −2.93 and −0.68).", "Where the gap without exact exchange is narrow or closed, as it is here, HSE06's electronic permittivity can be far off.", "Spin–orbit coupling may invert the bands, and these values, which leave it out, could then be far off.", "The remaining notes are on the crystal's structure and ground state.", "The crystal lies 35 meV per atom above another structure of this formula, a measured one (COD 9007590) in space group R-3m, whose strongest bonds, judged by their lengths, form layers."]}, "run_times": {"this_property": ["HSE06 single point (10 atoms, 30 k-points): 95 s on 16 vCPUs (AMD EPYC).", "HSE06 DFPT permittivity and Born charges with their ground state (10 atoms, 30 k-points): 26 min on 16 vCPUs (Intel Xeon).", "Together these used 7.3 vCPU-hours."]}}